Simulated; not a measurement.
{"formula": "Cs2BiWO4(PO4)", "space_group": "Ibca", "property": "effective masses", "method": {"name": "r²SCAN without spin–orbit coupling or phonons, as the bare bands' conductivity masses, averaged over each edge's carriers at 300 K", "program": "The DFT code and BoltzTraP2 26.3.1", "known_error": "Without spin–orbit coupling, masses in compounds of Tl, Pb, Bi, Po or At can be far off, and in our tests on two lead chalcogenides were about four times the measured ones or more."}, "notes": ["A carrier's mass is the harmonic mean over directions.", "The distance to the next band is the least at one k-point, among the states within 0.1 eV of the edge.", "Spin–orbit coupling on its heavy atoms can change the masses markedly.", "Values are capped at 50 mₑ. A heavier mass is only rough, and the interpolation's noise can make it far too light.", "Coordinates of k are in the reciprocal axes of the conventional cell.", "The remaining notes are on the crystal's structure and ground state.", "With spin–orbit coupling a gap in r²SCAN is usually too narrow, so it needn't be nearer the real one than the gap without."], "caution": "The crystal's structure or ground state is in some doubt; see the notes after the results.", "values": {"electron_mass_mₑ": 2.2, "electron_masses_by_direction_mₑ": {"along a": 1.3, "along b": 1.9, "along c": 14}, "electron_density_of_states_mass_mₑ": 2.4, "effective_density_of_conduction_states_at_300_K_per_cm3": 9.2e+19, "conduction_bottom_at": "Γ", "distance_to_the_next_conduction_band_eV": 0.07, "hole_mass_mₑ": 2.1, "hole_masses_by_direction_mₑ": {"along a": 0.78, "along b": 7.2, "along c": "over 50"}, "hole_density_of_states_mass_mₑ": 6.7, "effective_density_of_valence_states_at_300_K_per_cm3": 4.4e+20, "valence_top_at": "near k = (0.45, 0, 0.27)", "distance_to_the_next_valence_band_eV": 0.0}, "structure": {"cell": {"a": 7.176, "b": 12.645, "c": 21.461}, "sites": [["Cs", "16f", 0.0309, 0.0852, 0.1592], ["Bi", "8d", 0.25, 0.335, 0], ["W", "8e", 0, 0.25, 0.3439], ["P", "8d", 0.25, 0.0736, 0], ["O", "16f", 0.0613, 0.1415, 0.7962], ["O", "16f", 0.0816, 0.1492, 0.0082], ["O", "16f", 0.199, 0.2162, 0.3906], ["O", "16f", 0.228, 0.0008, 0.5565]], "relaxed_in": "r²SCAN", "starting_structure": "a measured one from the Crystallography Open Database"}, "ground_state": {"method": "r²SCAN", "program": "dft", "energy_above_hull_meV_per_atom": 0, "magnetic_order": "none"}, "notes_on_the_results": {"notes": ["Holes, whose edge lies at a point near k = (0.45, 0, 0.27): 0.78 mₑ along a, 7.18 along b and over 2000 along c, with a harmonic mean of 2.11. Their density-of-states mass, with all bands and valleys, is 6.74 mₑ. At the edge's own wavevector, the next band lies 0.03 eV lower. Among the states within 0.1 eV of the edge, that vertical distance falls to zero.", "The remaining notes are on the crystal's structure and ground state.", "The ground state's band edges weren't searched for again with spin–orbit coupling, so its gap with that may be too wide.", "Without spin–orbit coupling, a wide gap in r²SCAN of an oxide of Bi is typically within about 10% of the measured edge of absorption."]}, "run_times": {"this_property": ["r²SCAN single point with band energies, 7 runs (52 atoms, 16 k-points): from 11 s (bands at 1 k-point) to 4.0 min (bands at 320 k-points) on 16 vCPUs (AMD EPYC), summing to 15 min.", "BoltzTraP2, band interpolation and Boltzmann transport (52 atoms, 13 bands, 563 irreducible k-points): 10 s on 4 vCPUs (Intel Xeon).", "Together these used 4.0 vCPU-hours."]}}